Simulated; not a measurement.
{"formula": "SrSn(SO4)2", "space_group": "P-3", "property": "spin–orbit splittings at the band edges", "method": {"name": "r²SCAN with spin–orbit coupling", "program": "dft", "known_error": "In our tests on 11 semiconductors with no atom heavier than tellurium, r²SCAN's split-off energies were typically 5% under the measured ones (in Carrier and Wei, arXiv:cond-mat/0403409), while its gaps are usually too narrow, and its spin splittings have had only one test against measurement (Sakano et al., arXiv:1205.3005)."}, "notes": ["The bands, and so the gap, were made self-consistent with spin–orbit coupling, with no atom moved.", "The crystal has an inversion, which with time reversal keeps every level twofold, so no band's spins are split.", "Coordinates of k are in the reciprocal axes of the conventional cell.", "The remaining notes are on the crystal's structure and ground state.", "The gap in r²SCAN is typically 20 to 30% too narrow, by our tests."], "structure": {"cell": {"a": 5.243, "c": 7.817}, "sites": [["Sr", "1a", 0, 0, 0], ["Sn", "1b", 0, 0, 0.5], ["S", "2d", "1/3", "2/3", 0.2033], ["O", "2d", "1/3", "2/3", 0.0151], ["O", "6g", 0.1398, 0.3615, 0.2661]], "relaxed_in": "r²SCAN", "starting_structure": "a calculated one from the Alexandria database"}, "values": {"r²SCAN_gap_without_the_coupling_eV": 3.99, "r²SCAN_gap_with_the_coupling_eV": 3.95, "valence_top_at": "H", "conduction_bottom_at": "near k = (0.48, −0.47, 0.2)", "valence_spin_splitting_meV": 0, "valence_spin_splitting_coefficient_α_eV_Å": 0, "conduction_spin_splitting_meV": 0, "conduction_spin_splitting_coefficient_α_eV_Å": 0}, "ground_state": {"method": "r²SCAN", "program": "dft", "energy_above_hull_meV_per_atom": 105, "magnetic_order": "none"}, "notes_on_the_results": {"notes": ["Without the coupling, neither edge is a threefold level that lies clear of the other bands, so no split-off energy is given."]}, "run_times": {"this_property": ["r²SCAN+SOC single point with band energies (12 atoms, 48 k-points, with a search for the band edges over many further k-points): 15 s on 16 vCPUs (AMD EPYC)."]}}